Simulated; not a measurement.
{"formula": "K2Zn(CN)4", "space_group": "Fd-3m", "property": "cell", "units": {"volume": "Å³ per atom", "a": "Å"}, "notes": ["A calculated cell leaves out zero-point and thermal expansion, unless its method names them.", "The starting structure is a calculated one from the Materials Project, with 22 atoms in the primitive cell.", "A method without structure_from relaxed the crystal itself. Its time sums all of its runs on this crystal, with any search of magnetic orders. A method with structure_from starts from that ground state, whose runs its time leaves out, and so does one with relaxed_again_from, which then relaxes the crystal by its own method. Runs on elements and free atoms, which many crystals share, are mostly left out too. Machines differ, so like runs' times can differ severalfold. K-points are counted before symmetry."], "calculated": {"the local density approximation": [{"method": "LDA", "program": "our DFT code", "values": {"volume": 20.35, "a": 12.144}, "vCPU_hours": 0.087, "longest_run": "Our DFT code, LDA single point with band energies (22 atoms, 3×3×3 k-mesh, bands at 18 k-points): 19 s on 4 vCPUs (Intel Xeon)"}], "GGAs": [{"method": "AM05", "program": "VASP 6.6.1", "values": {"volume": 22.99, "a": 12.648}}, {"method": "BLYP", "program": "our DFT code", "values": {"volume": 24.01, "a": 12.832}, "vCPU_hours": 0.1, "longest_run": "Our DFT code, BLYP single point with band energies (22 atoms, 16 k-points, bands at 22 k-points): 25 s on 4 vCPUs (Intel Xeon)"}, {"method": "PBE", "program": "our DFT code", "values": {"volume": 23.21, "a": 12.688}, "vCPU_hours": 0.088, "longest_run": "Our DFT code, PBE single point with band energies (22 atoms, 3×3×3 k-mesh, bands at 22 k-points): 25 s on 4 vCPUs (Intel Xeon)"}, {"method": "PBEsol", "program": "our DFT code", "values": {"volume": 22.01, "a": 12.466}, "vCPU_hours": 0.11, "longest_run": "Our DFT code, PBEsol single point with band energies (22 atoms, 3×3×3 k-mesh, bands at 22 k-points): 25 s on 4 vCPUs (Intel Xeon)"}, {"method": "revPBE", "program": "our DFT code", "values": {"volume": 24.77, "a": 12.966}, "vCPU_hours": 0.063, "longest_run": "Our DFT code, revPBE single point with band energies (22 atoms, 16 k-points, bands at 22 k-points): 18 s on 4 vCPUs (AMD EPYC)"}, {"method": "RPBE", "program": "our DFT code", "values": {"volume": 24.95, "a": 12.997}, "vCPU_hours": 0.1, "longest_run": "Our DFT code, RPBE single point with band energies (22 atoms, 16 k-points, bands at 22 k-points): 23 s on 4 vCPUs (AMD EPYC)"}], "GGAs with dispersion forces": [{"method": "BEEF-vdW", "program": "VASP 6.6.1", "values": {"volume": 23.5, "a": 12.741}}, {"method": "optB86b-vdW", "program": "VASP 6.6.1", "values": {"volume": 22.07, "a": 12.477}}, {"method": "optB88-vdW", "program": "VASP 6.6.1", "values": {"volume": 21.95, "a": 12.454}}, {"method": "PBE+D3", "program": "our DFT code", "values": {"volume": 22.32, "a": 12.523}, "vCPU_hours": 0.087, "longest_run": "Our DFT code, PBE+D3 single point (22 atoms, 3×3×3 k-mesh, spin-polarised): 18 s on 4 vCPUs (Intel Xeon)"}, {"method": "rev-vdW-DF2", "program": "VASP 6.6.1", "values": {"volume": 22.18, "a": 12.498}}, {"method": "revPBE+D3", "program": "our DFT code", "values": {"volume": 23.16, "a": 12.678}, "vCPU_hours": 0.091, "longest_run": "Our DFT code, revPBE+D3 single point with band energies (22 atoms, 3×3×3 k-mesh, bands at 17 k-points): 23 s on 4 vCPUs (Intel Xeon)"}, {"method": "rVV10", "program": "VASP 6.6.1", "values": {"volume": 21.87, "a": 12.439}}, {"method": "vdW-DF-cx", "program": "VASP 6.6.1", "values": {"volume": 22.47, "a": 12.552}}, {"method": "vdW-DF2", "program": "VASP 6.6.1", "values": {"volume": 22.92, "a": 12.636}}, {"method": "vdW-DF3-opt2", "program": "VASP 6.6.1", "values": {"volume": 21.86, "a": 12.437}}], "meta-GGAs": [{"method": "LAK", "program": "VASP 6.6.1", "values": {"volume": 21.8, "a": 12.426}}, {"method": "MS2", "program": "VASP 6.6.1", "values": {"volume": 22.44, "a": 12.546}}, {"method": "revTPSS", "program": "VASP 6.6.1", "values": {"volume": 23.2, "a": 12.687}}, {"method": "r²SCAN", "program": "our DFT code", "values": {"volume": 22.23, "a": 12.507}, "vCPU_hours": 0.11, "longest_run": "Our DFT code, r²SCAN single point with band energies (22 atoms, 3×3×3 k-mesh, bands at 18 k-points): 25 s on 4 vCPUs (Intel Xeon)"}, {"method": "r²SCAN", "program": "VASP 6.6.1", "values": {"volume": 22.24, "a": 12.508}}, {"method": "r²SCAN+D3", "program": "our DFT code", "values": {"volume": 21.84, "a": 12.433}, "vCPU_hours": 0.11, "longest_run": "Our DFT code, r²SCAN+D3 single point with band energies (22 atoms, 3×3×3 k-mesh, bands at 18 k-points): 25 s on 4 vCPUs (Intel Xeon)"}, {"method": "r²SCAN+D4", "program": "our DFT code", "values": {"volume": 21.99, "a": 12.462}, "vCPU_hours": 0.12, "longest_run": "Our DFT code, r²SCAN+D4 single point with band energies (22 atoms, 3×3×3 k-mesh, bands at 18 k-points): 25 s on 4 vCPUs (Intel Xeon)"}, {"method": "r²SCAN+rVV10", "program": "our DFT code", "values": {"volume": 21.7, "a": 12.407}, "vCPU_hours": 0.2, "longest_run": "Our DFT code, r²SCAN+rVV10 single point (22 atoms, 3×3×3 k-mesh, spin-polarised): 20 s on 4 vCPUs (Intel Xeon)"}, {"method": "SCAN", "program": "VASP 6.6.1", "values": {"volume": 21.92, "a": 12.448}}], "hybrid functionals": [{"method": "B3LYP", "program": "our DFT code", "values": {"volume": 23.41, "a": 12.724}, "vCPU_hours": 0.43, "longest_run": "Our DFT code, B3LYP single point with band energies (22 atoms, 16 k-points, bands at 1 k-point): 41 s on 16 vCPUs (Intel Xeon)"}, {"method": "HSE06", "program": "our DFT code", "values": {"volume": 22.93, "a": 12.637}, "vCPU_hours": 0.3, "longest_run": "Our DFT code, HSE06 relaxation (22 atoms, 2×2×2 k-mesh, 5 steps): 25 s on 16 vCPUs (AMD EPYC)"}, {"method": "HSE06+D3", "program": "our DFT code", "values": {"volume": 21.91, "a": 12.446}, "vCPU_hours": 0.38, "longest_run": "Our DFT code, HSE06+D3 relaxation (22 atoms, 2×2×2 k-mesh, 5 steps): 36 s on 16 vCPUs (Intel Xeon)"}, {"method": "HSEsol", "program": "our DFT code", "values": {"volume": 21.97, "a": 12.457}, "vCPU_hours": 0.55, "longest_run": "Our DFT code, HSEsol relaxation (22 atoms, 2×2×2 k-mesh, 3 steps): 68 s on 16 vCPUs (AMD EPYC)"}, {"method": "PBE0", "program": "our DFT code", "values": {"volume": 22.88, "a": 12.627}, "vCPU_hours": 0.29, "longest_run": "Our DFT code, r²SCAN single point with band energies (22 atoms, 3×3×3 k-mesh, bands at 18 k-points): 24 s on 4 vCPUs (Intel Xeon)"}, {"method": "r²SCAN0", "program": "our DFT code", "values": {"volume": 22.25, "a": 12.51}, "vCPU_hours": 0.32, "longest_run": "Our DFT code, r²SCAN single point with band energies (22 atoms, 3×3×3 k-mesh, bands at 18 k-points): 32 s on 4 vCPUs (AMD EPYC)"}, {"method": "r²SCANh", "program": "our DFT code", "values": {"volume": 22.25, "a": 12.51}, "vCPU_hours": 0.26, "longest_run": "Our DFT code, r²SCAN single point with band energies (22 atoms, 3×3×3 k-mesh, bands at 18 k-points): 22 s on 4 vCPUs (Intel Xeon)"}]}, "without_a_value": [{"methods": ["OFR2 in VASP"], "why": "Our set-up doesn't run it."}]}